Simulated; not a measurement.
{"formula": "Fe4AgAl5", "space_group": "P4/mmm", "property": "surface energy and work function", "of": {"face": "(0 0 1)", "terminations": ["Ag, with Al at 1.82 Å beneath it as cut", "Al, with Fe at 1.31 Å and Al at 2.71 Å beneath it as cut"]}, "method": {"name": "r²SCAN on a slab", "program": "dft", "known_error": "In our r²SCAN tests on four faces of Fe and Ni, work functions were 0.25 to 1.0 eV too low, and Fe's mean surface energy matched measurement; other magnets' are untested."}, "notes": ["The slab was started in the crystal's magnetic order, and no other was tried at the face.", "The surface stress is rough: in our test on one face of a metal, it went from 0.8 to 1.9 N/m with the mesh and the thickness.", "The moments are sizes, for each element's outermost atoms, however deep those lie. Each is within a sphere whose radius is about 0.4 of its atom's shortest bond, so a change in that bond at the face changes the value by that alone.", "The cut breaks 45.0 Ag–Al (2.79 Å) and 11.3 Fe–Ag (3.13 Å) bonds per nm², for the two new faces together.", "The slab's two sides differ, so its energy and stress are their means, and any pair of numbers is in the order of the terminations.", "The slab is bare and stoichiometric. A learned potential (PET-OMat) chose its cut and starting positions, from which r²SCAN relaxed it, with its middle held. A reconstruction may have been missed, and no other thickness was tried.", "The remaining notes are on the crystal's structure and ground state.", "r²SCAN puts the magnetic metals Cr, Fe and Co too low in energy beside many of their compounds, so one that has been made can seem unstable, most of all where that element is among its competing phases.", "r²SCAN can give a metal moments that are too large, or that the real one lacks, and can choose the wrong order."], "structure": {"cell": {"a": 2.981, "c": 14.634}, "sites": [["Fe", "2g", 0, 0, 0.2142], ["Fe", "2g", 0, 0, 0.4102], ["Ag", "1a", 0, 0, 0], ["Al", "1d", 0.5, 0.5, 0.5], ["Al", "2h", 0.5, 0.5, 0.1246], ["Al", "2h", 0.5, 0.5, 0.3095]], "relaxed_in": "r²SCAN", "starting_structure": "a calculated one from the Alexandria database", "slab": {"atoms": 20, "thickness_A": 14.6, "surface_cell": {"a": 4.22, "b": 4.22, "gamma": 90.0}}}, "values": {"mean_surface_energy_J_per_m2": 1.08, "work_function_eV": [4.45, 3.24], "mean_tensile_surface_stress_averaged_over_directions_N_per_m": 2.0, "outer_atoms_move_out_from_slab_middle_A": [{"Ag": -0.04}, {"Al": -0.03}], "moment_within_spheres_of_topmost_atoms_μB": [{"Fe": 1.86}, {"Fe": 1.81}], "their_moment_within_spheres_in_the_crystal_μB": [{"Fe": 1.69}, {"Fe": 1.69}]}, "ground_state": {"method": "r²SCAN", "program": "dft", "energy_above_hull_meV_per_atom": 58, "magnetic_order": "antiferromagnetic"}, "run_times": {"this_property": ["The learned potential PET-OMat, first guess at the structure, which DFT may not use (20 atoms): 9 s on 4 vCPUs (Intel Xeon).", "The learned potential PET-OMat, screening and relaxations of candidate slabs, 4 runs: from 39 s (at most 96 atoms, 1 face) to 2.8 min (at most 96 atoms, 6 faces) on 16 vCPUs (AMD EPYC), summing to 7.2 min.", "r²SCAN relaxation in a fixed cell, 3 runs (spin-polarised, cell with vacuum): from 16 s (20 atoms, 81 k-points, 4 steps) to 6.2 min (80 atoms, 21 k-points, 8 steps) on 16 vCPUs (Intel Xeon), summing to 12 min.", "r²SCAN single point, 6 runs (spin-polarised): from 21 s (20 atoms, 845 k-points) to 7.4 min (80 atoms, 40 k-points, cell with vacuum) on 16 vCPUs (Intel Xeon), summing to 17 min.", "Together these used 9.6 vCPU-hours.", "These runs were for 3 cuts of its faces together."]}}